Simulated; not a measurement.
{"formula": "CdCl2", "space_group": "R-3m", "property": "phonon spectrum", "method": {"name": "harmonic phonons by finite displacements in r²SCAN+rVV10", "program": "The DFT code for the forces and phonopy 4.13 for the interpolation, with our own scripts for the force constants and sums", "known_error": "In our tests of r²SCAN on insulators without moments, the highest optical frequency at Γ, without any longitudinal shift, was typically 1.3% from the measured one (91 crystals) and the entropy at 298 K 1.2% (62), with nine in ten within about 6 and 4%, but one soft polar mode was 30% too low."}, "notes": ["The force constants are from frozen waves at 8 distinct wavevectors, on a superlattice that is at least 14 Å across.", "The LO–TO splitting is from Born charges and ε∞ found by perturbation theory with r²SCAN.", "The optical frequencies at Γ are without the shift of the longitudinal modes.", "The sums over the modes are given whether or not the crystal survives to each temperature, and leave out anharmonicity and thermal expansion.", "An instability between the calculated wavevectors could be missed, as could a weak one to a uniform strain.", "The Debye temperature is that of a Debye spectrum with the same mean frequency, and can lie far from the usual one, which rests on the sound waves.", "The dispersion's lines are in the reciprocal axes of the conventional cell, and run from Γ up to the wave that doubles the primitive cell. A point with * is interpolated, which is least sure for the lowest branches, and can make a real mode imaginary. At ζ = 0 the longitudinal modes have their shift for that direction.", "Wavevectors q are in the reciprocal axes of the conventional cell.", "The remaining notes are on the crystal's structure and ground state.", "The gap of a halide in r²SCAN+rVV10 is typically 25 to 35% too narrow, by our tests."], "structure": {"cell": {"a": 3.833, "c": 17.45}, "sites": [["Cd", "3a", 0, 0, 0], ["Cl", "6c", 0, 0, 0.2511]], "relaxed_in": "r²SCAN+rVV10", "starting_structure": "a measured one from the Crystallography Open Database"}, "values": {"has_imaginary_modes": false, "highest_frequency_cm-1": 245, "optical_frequencies_at_gamma_cm-1": [136, 136, 158, 158, 208, 233], "highest_longitudinal_frequency_at_gamma_cm-1": 239, "frequencies_at_zone_boundary_cm-1": {"q = (0, 0, 3/2)": [25, 25, 46, 131, 131, 161, 161, 221, 245], "q = (0, 1/2, 1)": [44, 67, 114, 120, 164, 194, 197, 232, 240], "q = (1/2, 0, 1/2)": [49, 65, 112, 130, 182, 190, 203, 227, 231]}, "dispersion_cm-1": {"(ζ, 0, 0)": {"ζ = 0": [0, 0, 0, 136, 136, 158, 208, 233, 235], "ζ = 3/8*": [46, 61, 108, 128, 176, 187, 197, 225, 237], "ζ = 3/4": [38, 51, 82, 128, 174, 178, 209, 217, 225], "ζ = 9/8*": [32, 35, 52, 128, 145, 169, 185, 222, 236], "ζ = 3/2": [44, 67, 114, 120, 164, 194, 197, 232, 240]}, "(ζ, ζ, 0)": {"ζ = 0": [0, 0, 0, 136, 136, 158, 208, 233, 235], "ζ = 1/6*": [39, 60, 90, 147, 152, 186, 202, 223, 236], "ζ = 1/4": [46, 84, 104, 146, 163, 189, 217, 221, 231], "ζ = 1/3*": [45, 99, 99, 155, 162, 187, 219, 226, 228], "ζ = 1/2": [44, 67, 114, 120, 164, 194, 197, 232, 240]}, "(0, 0, ζ)": {"ζ = 0": [0, 0, 0, 136, 136, 158, 158, 233, 239], "ζ = 3/8*": [11, 11, 17, 135, 135, 159, 159, 230, 240], "ζ = 3/4*": [19, 19, 32, 132, 132, 160, 160, 226, 243], "ζ = 9/8*": [23, 23, 42, 131, 131, 161, 161, 223, 244], "ζ = 3/2": [25, 25, 46, 131, 131, 161, 161, 221, 245]}}, "density_of_states": {"bin_width_cm-1": 20, "percent_of_modes": [0, 6, 10, 6, 5, 6, 7, 7, 9, 13, 7, 22, 0]}, "mean_frequency_cm-1": 149, "mean_frequency_by_element_cm-1": {"Cd": 99, "Cl": 174}, "debye_temperature_of_the_mean_frequency_K": 286, "widest_gap_cm-1": 6, "branch_groups": [{"branches": 3, "range_cm-1": [0, 114], "kinetic_energy_percent": {"Cd": 75, "Cl": 25}}, {"branches": 6, "range_cm-1": [120, 245], "kinetic_energy_percent": {"Cl": 87, "Cd": 13}}], "zero_point_energy_meV_per_atom": 27.7, "vibrational_free_energy_meV_per_atom": {"50 K": 27, "100 K": 21, "200 K": -1, "298 K": -35, "600 K": -182, "1000 K": -437}, "vibrational_entropy_J_per_K_mol_atoms": {"50 K": 5.7, "100 K": 14.5, "200 K": 28.3, "298 K": 37.6, "600 K": 54.5, "1000 K": 67.2}, "isochoric_heat_capacity_J_per_K_mol_atoms": {"50 K": 8.6, "100 K": 16.9, "200 K": 22.3, "298 K": 23.7, "600 K": 24.6, "1000 K": 24.8}, "isochoric_specific_heat_at_298_K_J_per_g_K": 0.388, "mean_on_site_force_constant_N_per_m": {"Cd": 92, "Cl": 69}, "rms_displacement_along_one_axis_at_298_K_Å": {"Cd": 0.143, "Cl": 0.136}, "rms_displacement_along_one_axis_at_0_K_Å": {"Cd": 0.047, "Cl": 0.059}, "rms_displacement_by_axis_at_298_K_Å": {"Cd": {"c": 0.187, "perpendicular to c": 0.115}, "Cl": {"c": 0.143, "perpendicular to c": 0.132}}}, "measured": ["The measured heat capacity is 24.9 J/(K·mol of atoms), at 298 K (quoted by the CRC Handbook of Chemistry and Physics, 2000).", "The measured standard entropy is 38.43 J/(K·mol of atoms), at 298 K (quoted by the CRC Handbook of Chemistry and Physics, 2000).", "A measured heat capacity is at constant pressure, and so tends to lie above one at constant volume. It also includes any share of the spins and of the conduction electrons.", "A measured entropy includes any share of the spins and of the conduction electrons, and what expansion adds, which a value at a fixed volume leaves out.", "Measured: heat capacity 76.6 J/(mol K) (298 K).", "Measured: heat capacity 76.64 J/(mol K) (C19, 298 K).", "Measured: heat capacity 74.7 J/(mol K) (298 K).", "Measured: standard entropy 39.47 J/(K·mol of atoms) (298 K).", "Measured: standard entropy 115.3 J/(mol K) (C19, 298 K).", "Measured: standard entropy 118.4 J/(mol K) (298 K)."], "ground_state": {"method": "r²SCAN+rVV10", "program": "dft", "energy_above_hull_meV_per_atom": 0, "magnetic_order": "none"}, "notes_on_the_results": {"notes": ["The zone's boundary is listed only where a wave doubles the cell. The softest mode there has 64% of its kinetic energy on Cd and 36% on Cl, and moves the atoms mostly perpendicular to c."]}, "run_times": {"this_property": ["r²SCAN+rVV10 single point, 16 runs: from 9 s (3 atoms, 256 k-points) to 20 s (6 atoms, 128 k-points) on 4 vCPUs (AMD EPYC), summing to 4.1 min.", "r²SCAN+rVV10 single point, 12 runs (12 atoms, 64 k-points): 7 to 10 s each on 16 vCPUs (AMD EPYC), summing to 1.8 min.", "r²SCAN DFPT permittivity and Born charges with their ground state (3 atoms, 196 k-points, further k-points of its own for the field's response): 18 s on 4 vCPUs (AMD EPYC).", "phonopy, phonon spectrum and thermal properties from given force constants (3 atoms): 1 s on 4 vCPUs (Intel Xeon).", "phonopy, phonon density of states from given force constants (3 atoms): 1 s on 4 vCPUs (Intel Xeon).", "phonopy, phonon dispersion from given force constants (3 atoms): 1 s on 4 vCPUs (Intel Xeon).", "Together these used 46 vCPU-minutes."]}}